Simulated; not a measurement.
{"formula": "Na5US5", "space_group": "C2/m", "property": "altermagnetism and spin splitting", "method": {"name": "r²SCAN", "program": "dft", "known_error": "Its classing of a given order agreed with a second analysis for all 137 antiferromagnets in our tests, so it is as sure as the calculated order and structure."}, "notes": ["The values leave out spin–orbit coupling.", "The remaining notes are on the crystal's structure and ground state.", "A partly filled 5f shell has several states in r²SCAN, and a calculation can end in one that is up to 0.1 eV per atom above the lowest, with another gap and another ranking of the magnetic orders.", "The moments on uranium are the spins alone, without the orbital moment, which opposes the spin and is usually as large or larger. The real moments on uranium, and their order, may be quite different, or they may vanish.", "r²SCAN puts the filled 5f levels of uranium too high and the empty ones too low, so the real gap may be much wider than r²SCAN's.", "With spin–orbit coupling a gap in r²SCAN is usually too narrow, so it needn't be nearer the real one than the gap without.", "r²SCAN can choose the wrong magnetic order, or give one to a crystal that really has none."], "structure": {"cell": {"a": 13.132, "b": 5.465, "c": 7.865, "beta": 108.4}, "sites": [["Na", "2a", 0, 0, 0], ["Na", "4i", 0.3061, 0, 0.1747], ["Na", "4i", 0.3177, 0, 0.6403], ["U", "2c", 0, 0, 0.5], ["S", "2d", 0, 0.5, 0.5], ["S", "4i", 0.142, 0, 0.3324], ["S", "4i", 0.1525, 0, 0.8107]], "relaxed_in": "r²SCAN", "starting_structure": "a calculated one from the Open Quantum Materials Database"}, "values": {"is_altermagnet": false, "largest_spin_moment_within_a_sphere_μB": 1.21}, "ground_state": {"method": "r²SCAN", "program": "dft", "energy_above_hull_meV_per_atom": 11, "magnetic_order": "antiferromagnetic"}, "notes_on_the_results": {"notes": ["In the calculated order, spins are opposed in all of the U–U pairs at 5.47 Å and in half at 7.11 Å. The real crystal's pattern can be another.", "It isn't an altermagnet, since a translation takes one spin's atoms to the other's, which makes the two spins' bands the same at every k-point. None of the orders that were searched is one."]}}